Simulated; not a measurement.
{"formula": "Ni2FeGeO6", "space_group": "P1", "property": "surface energy and band edges", "of": {"face": "(0 1 1)", "terminations": ["O, with Ni at 0.40 Å beneath it as cut", "O, with Ge at 0.44 Å beneath it as cut"]}, "method": {"name": "r²SCAN+U (U = 2.4 eV on Ni and 2.5 eV on Fe) on a slab", "program": "dft"}, "notes": ["The cut breaks 12.8 Ni–O (1.91 to 2.09 Å), 8.5 Ge–O (1.87 to 2.02 Å) and 4.3 Fe–O (2.09 Å) bonds per nm², for the two new faces together.", "The slab's two sides differ, so its energy and stress are their means, and any pair of numbers is in the order of the terminations.", "With a U, the d or f electrons at a face may have several states, and no other was sought.", "The slab is bare and stoichiometric. A learned potential (PET-OMat) chose its cut.", "The remaining notes are on the crystal's structure and ground state.", "In our tests on oxides, the gap in r²SCAN with a U missed measured ones by 0.5 eV on average, and was about as often too wide as too narrow.", "r²SCAN+U can choose the wrong magnetic order, or give one to a crystal that really has none."], "caution": "Some of these results are doubtful; see the notes after them.", "values": {"mean_surface_energy_J_per_m2": null, "ionisation_energy_eV": null, "electron_affinity_eV": null}, "structure": {"cell": {"a": 4.903, "b": 4.94, "c": 5.297, "alpha": 62.76, "beta": 89.77, "gamma": 61.31}, "sites": [["Ni", "1a", 0, 0, 0], ["Ni", "1a", 0.4908, 0.0209, 0.4693], ["Fe", "1a", 0.2074, 0.5914, 0.6063], ["Ge", "1a", 0.6923, 0.6103, 0.0765], ["O", "1a", 0.0664, 0.1421, 0.2629], ["O", "1a", 0.2937, 0.1032, 0.7978], ["O", "1a", 0.4214, 0.5109, 0.2845], ["O", "1a", 0.5954, 0.512, 0.7916], ["O", "1a", 0.798, 0.797, 0.2692], ["O", "1a", 0.9008, 0.8094, 0.7978]], "relaxed_in": "r²SCAN+U (U = 2.4 eV on Ni and 2.5 eV on Fe)", "starting_structure": "a calculated one from the Alexandria database", "slab": {"atoms": 100, "thickness_A": 20.5, "surface_cell": {"a": 4.9, "b": 9.59, "gamma": 91.2}}}, "ground_state": {"method": "r²SCAN+U", "program": "dft", "energy_above_hull_meV_per_atom": 69, "magnetic_order": "antiferromagnetic"}, "notes_on_the_results": {"notes": ["As cut, the slab has an electric field inside, from a polar cut or from charge that passes between its sides, and it wasn't relaxed. Another termination of this face needn't have one. Such a field tilts a slab's levels, and makes its energy depend on its thickness. So its figures are unreliable, and none is given as a value."], "on_the_method": {"known_error": "None applies, since it gives no value."}}, "run_times": {"this_property": ["The learned potential PET-OMat, first guess at the structure, which DFT may not use (20 atoms): 13 s on 4 vCPUs (AMD EPYC).", "The learned potential PET-OMat, screening and relaxations of candidate slabs, 6 runs: from 46 s (at most 96 atoms, 1 face) to 3.4 min (at most 196 atoms, 5 faces) on 16 vCPUs, summing to 12 min.", "r²SCAN+U single point, 32 runs (spin-polarised): from 29 s (20 atoms, 180 k-points) to 45 min (100 atoms, 77 k-points, cell with vacuum) on 16 vCPUs, summing to 6.9 h.", "r²SCAN+U single point (100 atoms, 77 k-points, spin-polarised, cell with vacuum): 27 min on 32 vCPUs (Intel Xeon).", "r²SCAN+U relaxation in a fixed cell, 12 runs (spin-polarised): from 2.2 min (20 atoms, 162 k-points, 6 steps) to 42 min (100 atoms, 35 k-points, cell with vacuum, 11 steps) on 16 vCPUs, summing to 2.3 h.", "r²SCAN+U single point with band energies, 4 runs (spin-polarised): from 15 s (20 atoms, 96 k-points, bands at 1 k-point) to 30 min (100 atoms, 77 k-points, bands at 29 k-points, cell with vacuum) on 16 vCPUs, summing to 57 min.", "HSE06 single point with band energies (20 atoms, 40 k-points, bands at 3 k-points, spin-polarised): 57 s on 16 vCPUs (AMD EPYC).", "HSE06 single point, unfinished, 2 runs (60 atoms, 12 k-points, spin-polarised, cell with vacuum): 15 to 20 h each on 16 vCPUs (Intel Xeon).", "HSE06 single point, unfinished (60 atoms, 15 k-points, spin-polarised, cell with vacuum): 15 h on 32 vCPUs (Intel Xeon).", "Together these used 1221 vCPU-hours.", "These runs were for 7 cuts of its faces together."]}}